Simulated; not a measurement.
{"formula": "Rb2KHoF6", "space_group": "Fm-3m", "property": "Seebeck coefficient against doping and temperature", "of": {"carriers": "holes"}, "method": {"name": "Boltzmann equation at a constant relaxation time, on HSE06's bands without spin–orbit coupling, as our own script fitted them to its levels and r²SCAN's", "program": "Our DFT code and BoltzTraP2 26.3.1", "known_error": "In our only tests with gaps over 1 eV in r²SCAN, on three oxides and TiCoSb, whose gaps reach 2.2 eV, it fell short of all 14 measured coefficients, typically by a third. Those tests were with spin–orbit coupling."}, "notes": ["BoltzTraP2 interpolated the bands from 59 k-points that symmetry leaves distinct, and misses further points near the edges by about 2 meV.", "Each mass is that of one parabolic band with as many holes and the same conductivity or Seebeck coefficient.", "While one sign of carrier conducts, the coefficient depends on how the relaxation time changes with energy, and not on its length. The second set of values has scattering in proportion to the density of states, which in doped crystals missed measurements by more, nearly always falling short, and sometimes had the wrong sign.", "Doping only moves the Fermi level in the static crystal's bands, which is crude at 10²¹ per cm³. Phonon drag and polarons are left out, and whether the crystal can be so doped or so heated isn't calculated.", "The remaining notes are on the crystal's structure and ground state.", "Ho is calculated as trivalent, with its 4f electrons held in the core, so their moment and levels are left out. Its PAW file is pslibrary's, regenerated with an added f projector that was set by agreement with VASP.", "The gap in r²SCAN is usually too narrow, but the 4f levels that are left out, above all Pr's and Tb's, can really lie inside a wide gap, and make the real one narrower still."], "caution": "Some of these results are doubtful; see the notes after them.", "values": {"net_doping_per_cm3": [1e+18, 1e+19, 1e+20, 1e+21], "seebeck_coefficient_microvolt_per_K": {"300 K": [903, 705, 506, 308], "600 K": [939, 740, 542, 343], "900 K": [952, 753, 555, 356]}, "seebeck_coefficient_with_scattering_by_density_of_states_microvolt_per_K": {"300 K": [869, 671, 473, 279], "600 K": [948, 749, 551, 353], "900 K": [974, 776, 577, 379]}, "conductivity_over_relaxation_time_1e18_per_ohm_m_s": {"300 K": [0.0043, 0.043, 0.43, 4.3], "600 K": [0.0034, 0.034, 0.34, 3.3], "900 K": [0.0027, 0.027, 0.27, 2.7]}, "fermi_level_below_the_valence_band_top_eV": {"300 K": [-0.21, -0.15, -0.09, -0.03], "600 K": [-0.47, -0.35, -0.23, -0.11], "900 K": [-0.75, -0.57, -0.39, -0.21]}, "conductivity_mass_in_electron_masses": {"300 K": [6.5, 6.5, 6.6, 6.6], "600 K": [8.4, 8.4, 8.4, 8.5], "900 K": [10, 10, 11, 11]}, "seebeck_mass_in_electron_masses": {"300 K": [24, 24, 24, 23], "600 K": [16, 16, 16, 15], "900 K": [12, 12, 12, 11]}, "highest_power_factor_over_relaxation_time_1e10_W_per_m_K2_s": {"300 K": 41, "600 K": 39, "900 K": 34}, "doping_at_that_power_factor_per_cm3": {"300 K": 1e+21, "600 K": 1e+21, "900 K": 1e+21}, "seebeck_coefficient_at_that_power_factor_microvolt_per_K": {"300 K": 308, "600 K": 343, "900 K": 356}, "gap_of_these_bands_eV": 8.25}, "structure": {"cell": {"a": 9.293}, "sites": [["Rb", "8c", 0.25, 0.25, 0.25], ["K", "4a", 0, 0, 0], ["Ho", "4b", 0.5, 0.5, 0.5], ["F", "24e", 0.2694, 0, 0]], "relaxed_in": "r²SCAN", "starting_structure": "a calculated one from the Open Quantum Materials Database"}, "ground_state": {"method": "r²SCAN", "program": "our DFT code", "energy_above_hull_meV_per_atom": 29, "magnetic_order_without_4f_moments": "none"}, "notes_on_the_results": {"notes": ["The holes are so heavy that they may hop rather than move in bands, which the calculation assumes.", "The bands are r²SCAN's, corrected by a fit to HSE06's own levels at 52 k-points. Near the edges the fit misses a point that is left out of it by about 2 meV, on average.", "The bands have a gap of 8.25 eV, against a gap of 7.02 eV in r²SCAN. The 4f electrons of Ho are held in the core. That leaves out their moments, which would scatter the carriers, and their levels, which may lie in the gap and trap them.", "Within 0.3 eV of their top, the valence bands have maxima at Γ (one valley, shared by 3 bands), at Γ (one valley, shared by 3 bands, 0.02 eV lower) and at a point near k = (0.79, 0.19, 0) (6 valleys, 0.20 eV lower). Here k is in the reciprocal axes of the conventional cell. Valleys with a barrier of under 15 meV between them count as one.", "These bands leave out spin–orbit coupling, which our DFT code can't give with the PAW files that we made to hold 4f in the core. It would change the coefficient wherever it splits or moves a band's edge, and may well split the holes', which several bands share. In VASP's r²SCAN, the bands have a gap of 6.97 eV with it, and a gap of 7.02 eV without.", "The highest power factor is sought among the dopings of 10¹⁷ to 10²¹ per cm³ that give the coefficient the carriers' own sign, and leave the Fermi level within 0.5 eV of the gap. At 300, 600 and 900 K it is still rising at one of those limits.", "The remaining notes are on the crystal's structure and ground state.", "The crystal lies 29 meV per atom above another structure of this formula, one built by analogy with a form of Rb₂KYF₆, in space group P2_1/c."]}, "run_times": {"this_property": ["Our DFT code, r²SCAN single point with band energies, 5 runs (10 atoms, 4×4×4 k-mesh): from 6 s (bands at 7 k-points) to 15 s (bands at 59 k-points) on 4 vCPUs (Intel Xeon), summing to 49 s.", "Gaussian-process model of a hybrid's correction to the bands, 3 runs: 1 to 2 s each on 4 vCPUs (AMD EPYC), summing to 5 s.", "Our DFT code, HSE06 single point with band energies, 2 runs (10 atoms, 3×3×3 k-mesh, light settings): 85 s (bands at 20 k-points) and 2.0 min (bands at 28 k-points) on 16 vCPUs (Intel Xeon).", "BoltzTraP2, band interpolation and Boltzmann transport (10 atoms, 16 bands, 59 irreducible k-points): 7 s on 4 vCPUs (AMD EPYC).", "BoltzTraP2, band interpolation and search for valleys (10 atoms, 16 bands, 59 irreducible k-points): 4 s on 4 vCPUs (AMD EPYC).", "Together these used 60 vCPU-minutes."]}}